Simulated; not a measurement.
{"reaction": "[Ce(H₂O)₈]³⁺ + F⁻ ⇌ [CeF(H₂O)₇]²⁺ + H₂O", "what": "Binding of F⁻, to give Ce(III) with 1 × fluoride, at a net charge of +2", "ligand": {"name": "fluoride", "as_a_neutral_molecule": "HF", "SMILES_without_its_movable_protons,_and_with_its_donors_numbered": "[F-:1]"}, "about": "An equilibrium in water at 25 °C and infinite dilution, of the sort that decides what wet etches, cleans and polishes dissolve and keep in solution. A complex here has one central atom, and is given in its lowest form found, with whatever number of bound waters that has. Ions and ligands are crossed to fill series, so many of these species would really precipitate, polymerise or react further, or form too slowly to be seen, and none of that is considered.", "series": ["Binding of F⁻, to give M(III) with 1 × fluoride, at a net charge of +2", "Binding of L, with a charge of −1, to give Ce(III) with 1 × L, at a net charge of +2", "Binding of F⁻, to give Ce(III) with n × fluoride, at a net charge of +3 − n"], "method": {"solvent": "There are two models of the water, both inside a continuum. The fuller one gives each solute 12 explicit outer waters, beyond any that are bound to its centre. The other has no outer waters. The continuum has no hydrogen bonds, and hydrates small or highly charged ions too weakly, so without outer waters a reaction that neutralises charge is often too favourable by many powers of ten.", "structures": "The learned potential OrbMol-v2, with a cheap continuum and corrections from DFT, searched the number of bound waters, the donors, the protons' places, the shape and the conformation. The lowest forms were then relaxed in B3LYP-D4 by PySCF, in C-PCM water with SMD's radii, with def2-SVP on H to F, def2-TZVP on heavier atoms (less the main groups' f functions), and diffuse functions on N, chalcogens and halogens. They were ranked by their free energy in ωB97M-V, the main method, less 8 kJ/mol for each bound water, which is our estimate of its gain from outer waters. The lowest was given outer waters, as were any close second and any likely form with one or two more bound waters, which may last only among outer ones. The lowest of those was then taken, by that method and the potential's vibrations, or by DFT's own where those were in doubt. It's used in every method. The model with no outer waters uses the form from which that cluster was begun, which needn't be its own lowest. Except under its clusters, a species is described below as it is with no outer waters.", "outer_waters": "The learned potential searched about 250 arrangements of the outer waters on that form, and B3LYP-D4 relaxed the whole of the likeliest cluster in which the solute keeps its protons and ligands. Its vibrations are from one-sided differences of DFT's forces, less the potential's estimate of their anharmonic error. A solute X has the chemical potential of X(H₂O)₁₂, less that of (H₂O)₁₂ at a twelfth of the liquid's concentration. One minimum so stands for the liquid's many arrangements. Bound waters may come off as it relaxes, which leaves more than 12 outer ones, and those further ones are subtracted at water's own chemical potential. The solute's conformation isn't searched again among the waters, so it may keep an inner hydrogen bond that they would really open. A free ligand, or an ion with only water's ligands, usually has the mean of two or three independent searches. Any CCSD(T) value with outer waters is ωB97M-V's, plus what CCSD(T) changes in the reaction without them, in which each proton is for this counted as H₃O⁺ less H₂O. There is none if a species has another form among the waters.", "free_energies": "All methods share the terms for nuclear motion: a rigid rotor with B3LYP-D4's unscaled harmonic vibrations, from differences of its forces, with Grimme's free-rotor entropy for modes under about 100 cm⁻¹. Small imaginary wavenumbers, which waters' nearly free turns often give, count as real. The terms include the spin's multiplicity and the symmetry number, which for a complex and its clusters is that of its donors on the nearest ideal polyhedron, halved if it's chiral and its ligand isn't. A linear complex has the whole molecule's, if that is larger. Other forms, conformers and orbital degeneracy aren't counted. Solutes are at 1 mol/L, and water is the pure liquid.", "stand_ins": "So it searched again, with a closed-shell element standing in for the centre, for the forms and outer waters of [Ce(H₂O)₈]³⁺, and for the forms and outer waters of [CeF(H₂O)₇]²⁺. DFT relaxed both results with the real element, and the second was taken if it was clearly lower or a new form.", "energies": "Final energies are single points by PySCF, in the def2-TZVPD basis with density fitting, in SMD's continuum of water at 25 °C, with SMD18's radii for Br and I and at least 2 Å for each metal. Elements past Kr have def2's scalar-relativistic core potentials, and there is no other relativity, no spin–orbit coupling and no counterpoise correction. The second continuum is C-PCM, with 1.2 times the van der Waals radii (1.32 Å for H, and at least 2.4 Å for metals) and no surface tensions. The values in a vacuum are on the same structures. There most ions with two or more negative charges don't bind their last electrons, which only the basis holds in. Ce has def2-TZVP, with no diffuse functions. Open shells are unrestricted. Several fillings of the centre's open shell were tried where its levels lie close. ", "water": "With outer waters, a water molecule's chemical potential is the step from (H₂O)₁₂ to (H₂O)₁₃, by the means of about 16 searches of each. Without them, it's that of one molecule in the continuum, at 55.34 mol/L.", "properties": "Charges, spins and Wiberg's bond orders are of ωB97M-V's orbitals in SMD, in intrinsic atomic orbitals that are built on the free atoms' Hartree–Fock orbitals. The frontier levels are that calculation's too, where the lowest empty one is often a diffuse state, and the dipole is about the centre of mass.", "tests": "Of 464 species that were searched again with twice the starts, 13 came out over 14 kJ/mol lower with outer waters, which is 2.5 powers of ten in a constant, and 13 as much higher. The largest fall was 25 kJ/mol. Of 925 searches of outer waters on ions that had several, 1 ended over 25 kJ/mol above their middle one, or the lower of two. Such a stray is left out, but wouldn't be noticed in a complex with a ligand, which nearly always has only one. In 189 reactions with no outer waters, ωB97M-V/def2-QZVPPD was 2.9 kJ/mol from the main method on average (4.2% of their free energies' mean size). In 189 reactions with no outer waters, ωB97M-V by Psi4 was 0.9 kJ/mol from the main method on average (1.3% of their free energies' mean size).", "runs": "The runs below include those on rival forms, whose warnings needn't apply to the forms that are used."}, "doubts": ["Some of these results are doubtful; see the notes after them."], "results": [{"model": "with 12 outer waters", "equation": "[Ce(H₂O)₈]³⁺ + F⁻ ⇌ [CeF(H₂O)₇]²⁺ + H₂O", "known_error": "Against 553 binding constants that were measured, or follow from measured constants, ωB97M-V's values with 12 outer waters were 2.5 powers of ten off on average (50% of their mean size), with a mean error of +1.8. The other methods' average misses were: PBE0-D3(BJ) 3.3, r²SCAN-D4 2.9, CCSD(T) 2.5 (on 131). Between like-charged cases that differ only in the ion or the ligand, the 2741 changes were off by 67% of their measured mean size, and 92% of the 1754 of a power of ten or more had the right sign. Within one oxidation state, the 2708 changes were off by 67% of their measured mean size, and 92% of the 1736 of a power of ten or more had the right sign. The check of ωB97M-V, whose marks were 2 powers of ten, 50% and 85%, was missed. For the 270 with a ligand that we class, like this one, as binding by one donor, the mean error was +0.3, with a standard deviation of 1.9. For the 51 with this case's charges, the mean error was +0.3, with a standard deviation of 2.1. For the 12 with this ion, the mean error was +1.8, with a standard deviation of 2.0. For the 44 with this ligand, the mean error was +0.1, with a standard deviation of 1.5.", "scatter": "Independent searches of one solute's outer waters scatter by about 6 kJ/mol, which here is a standard deviation of about 1.4 in the value.", "log₁₀ K of binding": {"ωB97M-V": 3.2, "PBE0-D3(BJ)": 3.0, "r²SCAN-D4": 3.8}, "agreement": "The 3 methods agree in sign, and span 0.8, or 25% of ωB97M-V's value. They share the structures and the model of the water, whose errors aren't in that spread."}, {"model": "with no outer waters", "equation": "[Ce(H₂O)₈]³⁺ + F⁻ ⇌ [CeF(H₂O)₇]²⁺ + H₂O", "known_error": "Against 553 binding constants that were measured, or follow from measured constants, ωB97M-V's values with no outer waters were 9.3 powers of ten off on average (185% of their mean size), with a mean error of +9.3. The other methods' average misses were: PBE0-D3(BJ) 10.0, r²SCAN-D4 10.1, LC-ωPBE-D3(BJ) 10.4, CCSD(T) 9.1 (on 188). Between like-charged cases that differ only in the ion or the ligand, the 2741 changes were off by 121% of their measured mean size, and 93% of the 1754 of a power of ten or more had the right sign. Within one oxidation state, the 2708 changes were off by 120% of their measured mean size, and 93% of the 1736 of a power of ten or more had the right sign. The check of ωB97M-V, whose marks were 2 powers of ten, 50% and 85%, was missed. For the 270 with a ligand that we class, like this one, as binding by one donor, the mean error was +6.9, with a standard deviation of 5.1. For the 51 with this case's charges, the mean error was +10.5, with a standard deviation of 5.4. For the 12 with this ion, the mean error was +8.8, with a standard deviation of 4.4. For the 44 with this ligand, the mean error was +14.4, with a standard deviation of 3.7.", "log₁₀ K of binding": {"ωB97M-V": 18.2, "PBE0-D3(BJ)": 18.5, "r²SCAN-D4": 20.3, "LC-ωPBE-D3(BJ)": 17.7}, "agreement": "The 4 methods agree in sign, and span 2.6, or 14% of ωB97M-V's value. They share the structures and the model of the water, whose errors aren't in that spread.", "in_another_continuum": {"ωB97M-V in C-PCM": 24.5}}], "free_energy's_parts_kJ_per_mol": {"ωB97M-V energy in a vacuum": -1277.7, "ωB97M-V SMD solvation": 1182.2, "B3LYP-D4 nuclear motion, with spin and symmetry": -8.2, "total with no outer waters": -103.7, "ωB97M-V change to the model with outer waters": 85.7, "total with 12 outer waters": -18.0}, "species": [{"species": "[Ce(H₂O)₈]³⁺", "spin": "doublet", "spins_tried": ["doublet"], "ωB97M-V_⟨S²⟩": 0.75, "coordination_number": 8, "shape": "square antiprismatic", "bonds_to_the_centre": [{"donor": "H₂O", "B3LYP-D4_lengths_Å": [2.553, 2.557, 2.558, 2.562, 2.57, 2.571, 2.587, 2.587], "ωB97M-V_bond_orders": [0.32, 0.32, 0.32, 0.32, 0.31, 0.31, 0.3, 0.3]}], "ωB97M-V_charges_e": {"Ce": 1.59, "H₂O, on average": 0.18}, "ωB97M-V_spin_on_the_centre": 1.0, "most_positive_proton": {"on": "O", "ωB97M-V_charge_e": 0.432, "B3LYP-D4_bond_length_Å": 0.971}, "ωB97M-V_levels_eV": {"highest filled": -9.406, "lowest empty": 0.148}, "ωB97M-V_dipole_D": 0.64, "ωB97M-V_SMD_solvation_energy_kJ_per_mol": -1853.2, "B3LYP-D4_zero_point_energy_kJ_per_mol": 493.0, "symmetry_number": 8, "searched": {"relaxations by the learned potential": 528, "constitutions ranked by DFT": 22, "forms that DFT began to relax": 13}, "other_forms": [{"form": "[Ce(H₂O)₉]³⁺", "spin": "doublet", "shape": "tricapped trigonal prismatic", "donors": {"H₂O": 9}, "free_energy_above_it_with_no_outer_waters_kJ_per_mol": {"ωB97M-V": -2.5, "PBE0-D3(BJ)": 3.0, "r²SCAN-D4": -5.6, "LC-ωPBE-D3(BJ)": 4.5}}, {"form": "[Ce(H₂O)₇]³⁺", "spin": "doublet", "shape": "capped octahedral", "donors": {"H₂O": 7}, "free_energy_above_it_with_no_outer_waters_kJ_per_mol": {"ωB97M-V": 10.2, "PBE0-D3(BJ)": 6.1, "r²SCAN-D4": 14.4, "LC-ωPBE-D3(BJ)": 4.2}}], "forms_compared_with_outer_waters": {"about": "Each is from its own search, and as DFT left it. ", "forms": [{"form": "[Ce(H₂O)₈]³⁺", "spin": "doublet", "shape": "square antiprismatic", "donors": {"H₂O": 8}}, {"form": "[Ce(H₂O)₉]³⁺", "spin": "doublet", "shape": "capped square antiprismatic", "donors": {"H₂O": 9}}]}, "its_clusters_with_outer_waters": [{"hydrogen_bonds_given_to_the_outer_waters": 15, "hydrogen_bonds_taken_from_them": 6, "ωB97M-V_charge_on_them_e": 0.63, "B3LYP-D4_bonds_to_the_centre_Å": {"H₂O": [2.527, 2.54, 2.597, 2.598, 2.6, 2.601, 2.615, 2.618]}, "ωB97M-V_chemical_potential_less_that_with_no_outer_waters_kJ_per_mol": -4.1}, {"hydrogen_bonds_given_to_the_outer_waters": 15, "hydrogen_bonds_taken_from_them": 2, "ωB97M-V_charge_on_them_e": 0.85, "B3LYP-D4_bonds_to_the_centre_Å": {"H₂O": [2.527, 2.531, 2.538, 2.554, 2.568, 2.568, 2.625, 2.665]}, "ωB97M-V_chemical_potential_less_that_with_no_outer_waters_kJ_per_mol": -20.2}]}, {"species": "F⁻", "spin": "singlet", "ωB97M-V_most_negative_donor's_charge_e": -1.0, "ωB97M-V_levels_eV": {"highest filled": -10.196, "lowest empty": 3.901}, "ωB97M-V_dipole_D": 0.0, "ωB97M-V_SMD_solvation_energy_kJ_per_mol": -358.7, "B3LYP-D4_zero_point_energy_kJ_per_mol": 0.0, "symmetry_number": 1, "its_clusters_with_outer_waters": [{"hydrogen_bonds_given_to_the_outer_waters": 0, "hydrogen_bonds_taken_from_them": 5, "ωB97M-V_charge_on_them_e": -0.36, "ωB97M-V_chemical_potential_less_that_with_no_outer_waters_kJ_per_mol": -73.5}, {"hydrogen_bonds_given_to_the_outer_waters": 0, "hydrogen_bonds_taken_from_them": 4, "ωB97M-V_charge_on_them_e": -0.35, "ωB97M-V_chemical_potential_less_that_with_no_outer_waters_kJ_per_mol": -68.4}, {"hydrogen_bonds_given_to_the_outer_waters": 0, "hydrogen_bonds_taken_from_them": 4, "ωB97M-V_charge_on_them_e": -0.33, "ωB97M-V_chemical_potential_less_that_with_no_outer_waters_kJ_per_mol": -70.5}]}, {"species": "[CeF(H₂O)₇]²⁺", "spin": "doublet", "spins_tried": ["doublet"], "ωB97M-V_⟨S²⟩": 0.75, "coordination_number": 8, "shape": "distorted dodecahedral", "bonds_to_the_centre": [{"donor": "F", "B3LYP-D4_lengths_Å": [2.187], "ωB97M-V_bond_orders": [0.75]}, {"donor": "H₂O", "B3LYP-D4_lengths_Å": [2.585, 2.596, 2.599, 2.613, 2.615, 2.65, 2.677], "ωB97M-V_bond_orders": [0.3, 0.29, 0.29, 0.28, 0.28, 0.26, 0.24]}], "ωB97M-V_charges_e": {"Ce": 1.49, "F": -0.57, "H₂O, on average": 0.16}, "ωB97M-V_spin_on_the_centre": 1.01, "most_positive_proton": {"on": "O", "ωB97M-V_charge_e": 0.429, "B3LYP-D4_bond_length_Å": 0.971}, "ωB97M-V_levels_eV": {"highest filled": -8.796, "lowest empty": 0.212}, "ωB97M-V_dipole_D": 16.91, "ωB97M-V_SMD_solvation_energy_kJ_per_mol": -998.8, "B3LYP-D4_zero_point_energy_kJ_per_mol": 432.6, "symmetry_number": 1, "searched": {"relaxations by the learned potential": 528, "constitutions ranked by DFT": 29, "forms that DFT began to relax": 17}, "other_forms": [{"form": "[CeF(H₂O)₈]²⁺", "spin": "doublet", "shape": "tricapped trigonal prismatic", "donors": {"F": 1, "H₂O": 8}, "free_energy_above_it_with_no_outer_waters_kJ_per_mol": {"ωB97M-V": 4.0, "PBE0-D3(BJ)": 9.6, "r²SCAN-D4": 3.9, "LC-ωPBE-D3(BJ)": 11.1}}, {"form": "[CeF(H₂O)₆]²⁺", "spin": "doublet", "shape": "pentagonal bipyramidal", "donors": {"F": 1, "H₂O": 6}, "free_energy_above_it_with_no_outer_waters_kJ_per_mol": {"ωB97M-V": 7.3, "PBE0-D3(BJ)": 2.1, "r²SCAN-D4": 11.1, "LC-ωPBE-D3(BJ)": 1.0}}], "B3LYP-D4_harmonic_wavenumbers_cm⁻¹": "35i 31 45 48 58 68 72 73 78 84 86 86 93 99 112 115 118 128 130 142 187 198 210 214 232 244 248 249 263 267 269 273 274 276 357 368 379 383 387 391 398 404 1558 1562 1565 1565 1569 1572 1574 3756 3757 3759 3759 3760 3761 3761 3836 3836 3838 3838 3838 3840 3841", "B3LYP-D4_atoms_Å": "Ce 0.000 0.000 0.000; F 0.113 1.568 1.521; O -1.619 -0.880 1.856; O -1.298 -2.215 -0.760; O -2.391 0.712 -0.728; O 1.316 -1.223 -1.948; O 0.182 1.868 -1.794; O 1.313 -1.779 1.339; O 2.494 0.776 -0.085; H -1.864 -1.811 1.740; H -1.336 -0.799 2.780; H -0.718 -2.968 -0.954; H -1.833 -2.101 -1.562; H -2.560 0.812 -1.679; H -3.109 0.149 -0.398; H 0.732 -1.691 -2.565; H 1.868 -0.651 -2.505; H 1.087 2.049 -2.092; H -0.345 1.784 -2.605; H 2.074 -2.184 0.892; H 0.793 -2.521 1.687; H 2.844 1.133 0.746; H 3.154 0.130 -0.383", "forms_compared_with_outer_waters": {"about": "Each is from its own search, and as DFT left it. Their free energies are by ωB97M-V and the learned potential's vibrations, and are unsure by about 10 kJ/mol. ", "forms": [{"form": "[CeF(H₂O)₇]²⁺", "spin": "doublet", "shape": "square antiprismatic", "donors": {"F": 1, "H₂O": 7}, "free_energy_kJ_per_mol": 0}, {"form": "[CeF(H₂O)₈]²⁺", "spin": "doublet", "shape": "tricapped trigonal prismatic", "donors": {"F": 1, "H₂O": 8}, "free_energy_kJ_per_mol": 9}]}, "its_clusters_with_outer_waters": [{"hydrogen_bonds_given_to_the_outer_waters": 13, "hydrogen_bonds_taken_from_them": 6, "ωB97M-V_charge_on_them_e": 0.44, "B3LYP-D4_bonds_to_the_centre_Å": {"F": [2.307], "H₂O": [2.53, 2.57, 2.6, 2.636, 2.641, 2.656, 2.669]}, "ωB97M-V_chemical_potential_less_that_with_no_outer_waters_kJ_per_mol": -6.3}], "the_first_cluster's_B3LYP-D4_atoms_Å": "Ce 0.000 0.000 0.000; F -0.064 1.814 1.425; O -1.265 -1.017 2.119; O -1.177 -2.288 -0.597; O -2.516 0.598 -0.268; O 1.164 -1.053 -2.118; O -0.393 1.790 -1.801; O 1.617 -1.558 1.167; O 2.424 1.061 -0.232; H -2.173 -1.244 1.824; H -1.371 -0.300 2.793; H -0.617 -3.023 -0.252; H -1.216 -2.379 -1.575; H -2.786 0.861 -1.161; H -3.097 -0.154 -0.016; H 0.452 -1.562 -2.570; H 1.467 -0.417 -2.811; H 0.442 2.243 -2.050; H -0.713 1.369 -2.636; H 2.553 -1.475 0.874; H 1.354 -2.496 1.019; H 2.576 1.659 0.541; H 3.123 0.366 -0.180; O -1.111 -2.096 -3.329; H -1.041 -2.735 -4.054; H -1.190 -1.198 -3.744; O 0.451 -4.008 0.766; H 0.025 -4.039 1.661; H 0.823 -4.886 0.595; O -3.500 -1.772 0.661; H -2.800 -2.216 0.125; H -4.268 -2.361 0.687; O -0.783 -3.559 3.129; H -0.187 -3.543 3.893; H -0.912 -2.612 2.881; O 2.181 2.654 -2.394; H 2.628 3.512 -2.345; H 2.448 2.139 -1.591; O -1.395 1.240 3.645; H -0.862 1.604 2.898; H -0.813 1.274 4.418; O 3.373 -2.704 -1.980; H 3.836 -2.633 -2.828; H 2.555 -2.158 -2.085; O 4.084 -1.090 0.054; H 4.027 -1.717 -0.713; H 4.978 -1.158 0.418; O 1.791 0.661 -4.173; H 2.512 0.450 -4.786; H 2.063 1.476 -3.687; O -0.980 0.475 -4.155; H -1.500 0.904 -4.876; H -0.033 0.555 -4.402; O 2.346 2.804 1.872; H 2.696 2.482 2.716; H 1.400 2.521 1.856; O -2.530 1.648 -6.105; H -2.436 1.237 -6.979; H -2.319 2.584 -6.254"}], "notes_on_the_results": {"doubts": ["[CeF(H₂O)₇]²⁺: In a cluster with outer waters: It has an imaginary wavenumber of 112i cm⁻¹, which was counted as real, so it may not be a minimum."]}, "run_times": ["a search by a learned potential (OrbMol-v2, with a cheap continuum), with single points by B3LYP-D4 in C-PCM water in PySCF, 3 runs (3 to 31 atoms): 18 to 640 s each on 8 vCPUs (AMD EPYC).", "relaxation of the likeliest forms by B3LYP-D4 in C-PCM water, in PySCF, 7 runs (20 to 31 atoms): 446 to 1,688 s each on 16 vCPUs (AMD EPYC, Intel Xeon).", "a search by a learned potential (OrbMol-v2, with a cheap continuum), with single points and forces by B3LYP-D4 in C-PCM water in PySCF, 2 runs (26 to 31 atoms): 680 to 887 s each on 8 vCPUs (AMD EPYC).", "a search by a learned potential (OrbMol-v2, with a cheap continuum and a closed-shell stand-in for the centre), with single points by B3LYP-D4 in C-PCM water in PySCF, 2 runs (26 to 28 atoms): 506 to 783 s each on 8 vCPUs (AMD EPYC).", "a search by a learned potential (OrbMol-v2, with a cheap continuum and a closed-shell stand-in for the centre), with single points and forces by B3LYP-D4 in C-PCM water in PySCF, 2 runs (26 to 28 atoms): 740 to 1,057 s each on 8 vCPUs (AMD EPYC).", "relaxation of the likeliest forms by B3LYP-D4 in C-PCM water, in PySCF (19 atoms): 372 s on 8 vCPUs (AMD EPYC).", "relaxation of the likeliest forms by B3LYP-D4 in C-PCM water, in PySCF (3 atoms): 17 s on 4 vCPUs (AMD EPYC).", "vibrations by B3LYP-D4 in C-PCM water, in PySCF (3 atoms): 5 s on 4 vCPUs (AMD EPYC).", "def2-TZVPD single points in PySCF, in four functionals in SMD water, and in ωB97M-V also in C-PCM and a vacuum, 10 runs (1 to 26 atoms): 8 to 1,627 s each on 4 vCPUs (AMD EPYC, Intel Xeon).", "def2-TZVPD single points in PySCF, in four functionals in SMD water, and in ωB97M-V also in C-PCM and a vacuum, 3 runs (28 atoms): 748 to 1,331 s each on 8 vCPUs (AMD EPYC, Intel Xeon).", "vibrations by B3LYP-D4 in C-PCM water, in PySCF, 3 runs (26 to 28 atoms): 554 to 1,226 s each on 32 vCPUs (AMD EPYC, Intel Xeon).", "vibrations by B3LYP-D4 in C-PCM water, in PySCF, 4 runs (20 to 25 atoms): 643 to 1,107 s each on 16 vCPUs (AMD EPYC).", "a search of outer waters by a learned potential (OrbMol-v2, with a cheap continuum), 9 runs (37 to 64 atoms): 409 to 1,805 s each on 32 vCPUs (AMD EPYC, Intel Xeon).", "relaxation with outer waters by B3LYP-D4 in C-PCM water, in PySCF, 12 runs (59 to 64 atoms): 1,249 to 2,666 s each on 32 vCPUs (AMD EPYC, Intel Xeon).", "a search of outer waters by a learned potential (OrbMol-v2, with a cheap continuum), with a closed-shell stand-in for the centre, 6 runs (59 to 64 atoms): 1,698 to 2,475 s each on 32 vCPUs (AMD EPYC).", "def2-TZVPD single points in PySCF, in three functionals in SMD water, 6 runs (59 to 64 atoms): 1,321 to 1,954 s each on 32 vCPUs (AMD EPYC, Intel Xeon).", "vibrations with outer waters by B3LYP-D4 in C-PCM water, in PySCF, 18 runs (37 to 61 atoms): 590 to 3,749 s each on 32 vCPUs (AMD EPYC, Intel Xeon).", "single point by B3LYP-D4 in C-PCM water, in PySCF (1 atoms): 10 s on 4 vCPUs (AMD EPYC).", "relaxation with outer waters by B3LYP-D4 in C-PCM water, in PySCF, 3 runs (37 atoms): 219 to 625 s each on 16 vCPUs (AMD EPYC).", "def2-TZVPD single points in PySCF, in three functionals in SMD water, 3 runs (37 atoms): 510 to 528 s each on 8 vCPUs (AMD EPYC)."]}